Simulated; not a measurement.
{"formula": "Ca3Mg4", "space_group": "I4/mmm", "property": "Bader charges", "method": {"name": "r²SCAN, with Bader's analysis of the density", "program": "our DFT code", "known_error": "In our tests on over 100 crystals, our DFT code's and VASP's mean charges of an element differed by 0.01 e in the median, and by about 0.3 e at most, in perchlorates, where our DFT code's match a calculation with all the electrons."}, "notes": ["Sites are numbered by element in the order of the structure's list, and are given only where an element's atoms differ by 0.05 e or more.", "A Bader charge is not an oxidation state: in a salt it's usually smaller, and in an alloy it also counts how the atoms share the space.", "Our own script averages the atoms' charges, and gives any maximum of the density on a bond between two like atoms of a non-metal or metalloid to those atoms.", "Electrons between the atoms, as in an electride, count as an atom's unless the density has a maximum there."], "structure": {"cell": {"a": 3.721, "c": 30.558}, "sites": [["Ca", "2a", 0, 0, 0], ["Ca", "4e", 0, 0, 0.2992], ["Mg", "4e", 0, 0, 0.1269], ["Mg", "4e", 0, 0, 0.4264]], "relaxed_in": "r²SCAN", "starting_structure": "a calculated one from the Alexandria database"}, "values": {"mean_charges_e": {"Ca": 1.11, "Mg": -0.83}, "charges_of_unlike_sites_e": {"Ca1": 1.2, "Ca2": 1.06, "Mg1": -1.04, "Mg2": -0.62}, "mean_basin_volumes_Å3": {"Ca": 20.4, "Mg": 37.6}}, "ground_state": {"method": "r²SCAN", "program": "our DFT code", "energy_above_hull_meV_per_atom": 67, "magnetic_order": "none"}, "run_times": {"this_property": ["Our DFT code, r²SCAN single point with Bader charges (7 atoms, 400 k-points): 15 s on 4 vCPUs (AMD EPYC)."]}}